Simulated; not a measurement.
{"formula": "LuAu3", "space_group": "Pmmn", "property": "optical response and colour of a metal", "method": {"name": "r²SCAN", "program": "dft", "known_error": "In our tests on 21 metals, its reflectance near 633 nm missed the measured one by 4 percentage points in the median, but by 19 to 28 in copper, TiN and AuAl₂, and in an earlier test by 38 in VN."}, "notes": ["The spectrum is that of independent particles, without local fields or spin–orbit coupling. The free electrons' damping isn't calculated, but taken as 0.1 eV. The transitions between bands are smeared by 0.1 eV, and their lifetimes, which would smooth peaks and dips, are left out.", "A reflectance is a flat surface's at normal incidence, and the colour is that of its mirror reflection in daylight. They and ε are means over polarisations. The film is free-standing and has that mean ε, and the sunlight is AM1.5G. The sphere is far smaller than the wavelength, and a value for a range is a mean over photon energy.", "r²SCAN puts the filled d bands of Au too high, so any transitions from them begin too low, in a true metal by some tenths of an eV.", "The lowest plasmon is taken as the first energy at which ε₁ rises through zero with an ε₂ under 2, or under 5 if that zero is sharp. The strongest peak of energy loss can lie far higher. Over 8 eV ε₁ often grazes zero, so the plasmon can be many eV wide, and another zero could have counted. Its energy hasn't been tested against measurement."], "caution": "The crystal's structure or ground state is in some doubt; see the notes after the results.", "values": {"unscreened_plasma_energy_of_free_electrons_eV": 5.42, "least_unscreened_plasma_energy_over_polarisations_eV": 4.81, "polarisation_of_plasmon_and_onset": "along b", "lowest_plasmon_eV": 12.73, "interband_onset_eV": null, "reflectance_percent": {"450 nm": 48, "550 nm": 61, "633 nm": 65, "650 nm": 65}, "permittivity_at_633_nm": {"ε1": -9.2, "ε2": 16}, "interband_ε2": {"0.5 eV": 66, "0.75 eV": 62, "1 eV": 30, "1.25 eV": 22, "1.5 eV": 17, "2 eV": 15, "3 eV": 7.4, "5 eV": 6.9}, "plasmonic_quality_−ε1/ε2_at_633_nm": 0.57, "colour_CIELAB": {"L*": 82, "a*": 0, "b*": 12, "C*": 12}, "sunlight_absorbed_by_an_opaque_piece_percent": 35, "daylight_through_a_10_nm_film_percent": 33, "width_of_hyperbolic_range_eV": 0.0, "absorption_of_a_small_sphere_in_water_um2_per_um3": {"400 to 700 nm": 25, "700 to 1350 nm": 5.0}, "mean_interband_ε2_from_800_to_2500_nm": 38}, "structure": {"origin_choice": 2, "cell": {"a": 4.955, "b": 6.046, "c": 5.081}, "sites": [["Lu", "2a", 0.25, 0.25, 0.1554], ["Au", "2b", 0.25, 0.75, 0.1626], ["Au", "4e", 0.25, 0.505, 0.6612]], "relaxed_in": "r²SCAN", "starting_structure": "a calculated one from the Materials Project"}, "ground_state": {"method": "r²SCAN", "program": "dft", "energy_above_hull_meV_per_atom": 0, "magnetic_order": "none"}, "notes_on_the_results": {"notes": ["The free electrons' plasma energy is 5.42 eV (5.6 along a, 5.8 along b and 4.8 along c). The plasmon is given for light polarised along b, where the crystal conducts best. That polarisation's ε₁ first rises through zero at 3.64 eV, but with an ε₂ of 5.3 that is too damped to count as a plasmon. The lowest zero that is sharp, or has little loss, is the plasmon at 12.73 eV.", "For light polarised along b, the ε₂ of the transitions between bands is already over 1 at 0.3 eV, the lowest energy that is looked at, so no onset is given. A clear window, in which it stays under 1 just above the plasmon, is looked for only where the plasmon lies under 5 eV.", "At 633 nm, by axis, ε is −6.7 + 18i along a, −15 + 11i along b and −6.3 + 19i along c. Depending on the polarisation, it reflects 60% along a, 75% along b and 60% along c, a contrast of 15 points.", "The absorption of a small sphere of it in water has no strong, clear peak between 0.5 and 5 eV, but rises to 56 μm² per μm³ by 5 eV. The sphere's plasmon needs ε₁ near −3.5 and a small ε₂.", "From 4.17 eV to 5.95 eV, ε₁ is negative for one polarisation and positive for another, and that is the widest of several such stretches. But to count as hyperbolic it has to be larger in size than ε₂ in both, and no such range is 0.05 eV wide. Within that stretch it comes nearest at 4.64 eV, where ε is 0.16 + 7.9i along a, 1.3 + 6.2i along b and −1.0 + 8.1i along c.", "The remaining notes are on the crystal's structure and ground state.", "Learned potentials relaxed some other structures of this formula and put them higher, and DFT didn't calculate them, so one may still be lower."]}, "run_times": {"this_property": ["r²SCAN single point with independent-particle optics (8 atoms, 360 k-points, 55 empty bands): 58 min on 4 vCPUs (AMD EPYC)."]}}